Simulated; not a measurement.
{"formula": "MnPd2Au", "space_group": "P4/mmm", "property": "magnetic ground state among collinear orders", "method": {"name": "r²SCAN", "program": "dft", "known_error": "On metals of V to Ni other than oxides and halides in our tests, it told rightly whether a magnet has a net moment or is an antiferromagnet in 82 of 96, made strong magnets' net moments 14% too large on average, and gave moments to 13 of 22 that have no magnetic order. Its competing phases and elements may have used any of our builds. Put on one zero, their energies agreed within 0.13 meV per atom in nine of ten, but about one magnetic run in fifty ended in another state."}, "notes": ["The moments are spins alone, and a site's is that within a sphere whose radius is about 0.4 of its atom's shortest bond.", "The values with spin–orbit coupling rest on a further run, with no atom moved and the spins started along c. All the others leave it out.", "Moments that are too large can reverse the polarisation's sign, as they do in iron.", "In our tests r²SCAN made most magnetic metals' net moments too large, a few by over half. A weak moment can be several times too large, and even a large one may not be real."], "caution": "Some of these results are doubtful; see the notes after them.", "structure": {"cell": {"a": 4.009, "c": 3.852}, "sites": [["Mn", "1a", 0, 0, 0], ["Pd", "2e", 0, 0.5, 0.5], ["Au", "1c", 0.5, 0.5, 0]], "relaxed_in": "r²SCAN", "starting_structure": "a calculated one from the Alexandria database"}, "values": {"magnetic_order": "ferromagnetic", "kind_of_order_is_decided_in_this_method": true, "net_moment_μB_per_formula_unit": 4.57, "magnetisation_T": 0.86, "site_moments_μB": {"Mn": 4.24, "Pd": 0.14, "Au": 0.04}, "spin_polarisation_at_fermi_level_percent": -11, "with_spin_orbit": {"sizes_of_spin_moments_μB": {"Mn": 4.23}, "net_spin_moment_μB_per_formula_unit": 4.54}, "without_it_on_the_same_k_points": {"sizes_of_spin_moments_μB": {"Mn": 4.24}, "net_spin_moment_μB_per_formula_unit": 4.55}, "list_of_orders": [{"order": "parallel spins", "energy_meV_per_magnetic_atom": 0}, {"order": "spins opposed in all of the Mn–Mn pairs at 3.84 Å and half at 4.02 Å", "energy_meV_per_magnetic_atom": 18.5}, {"order": "spins opposed in none of the Mn–Mn pairs at 3.84 Å and 1/4 at 4.02 Å", "energy_meV_per_magnetic_atom": 20}, {"order": "spins opposed in none of the Mn–Mn pairs at 3.84 Å and half at 4.02 Å", "energy_meV_per_magnetic_atom": 35}]}, "ground_state": {"method": "r²SCAN", "program": "dft", "energy_above_hull_meV_per_atom": 0}, "notes_on_the_results": {"notes": ["By their coarse meshes of k-points, the list's energies can be several meV off.", "The polarisation is averaged over about 0.1 eV, and is negative since it favours the minority spin.", "This is the lowest state found from seven collinear starts. The list's distances and energies, per Mn, are from rougher runs with fewer k-points, on the structure relaxed from parallel spins. With the full k-points, and relaxed only where that promised a gain, the best other state lies 32 meV per Mn higher. The list leaves out further states, from +58 up."]}}